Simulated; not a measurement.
{"fragment": "CH3CCH", "formula": "C3H4", "face": "η₂-CuAl(001)", "about": "Part of a network of reactions for the thermal atomic layer deposition of CuAl on itself. The slab was cut from the crystal at rev-vdW-DF2's lattice (a = 12.064, b = 4.085, c = 6.914 Å), and is 11.3 Å thick, with its lowest 70% of atoms held and Al and Cu outermost. That cell is monoclinic, with β = 124.9°. In rev-vdW-DF2 it had the lowest surface energy of 43 endings of 6 low-index faces that aren't polar, each in its smallest cell, at chemical potentials midway between those of the film's equilibria with its two neighbouring solids. In rev-vdW-DF2's tests of this slab with Cl, CO and an adatom, a finer k-mesh than the energies' moved an energy of adsorption by up to 0.02 eV (1.6%), a wider cell (where the site was the same) by 0.01 eV (1.1%), and more held layers by 0.05 eV (3.6%), where the percentages are of those energies' mean size. The film is taken to be this form of the crystal, though it may grow in another, or be amorphous.", "method": "Plane-wave PAW DFT. rev-vdW-DF2 made the structures and vibrations, from starts that learned potentials proposed, and r²SCAN+rVV10, optB88-vdW and RPBE are single points on those structures. optB88-vdW is close kin to rev-vdW-DF2, so their agreement shows little, and RPBE has no dispersion, so it binds large fragments too weakly. A star marks what is adsorbed. Each fragment is alone in its cell on a clean face, where a film that grows is crowded and rough. Energies are electronic, with no zero-point energy unless they say so. The slab is Al60Cu55, with its lowest 80 atoms held, in a cell of 1.23 nm² by 27.5 Å, with a dipole correction. Its k-mesh is 2×2 shifted for structures and 3×3 shifted for energies, which are extrapolated from a Gaussian smearing of 0.2 eV. Each energy had a search for lower electronic states. rev-vdW-DF2's also tested for a magnet, and the other methods have spin only where it found one. Free molecules and solids were relaxed in rev-vdW-DF2 too, in cells and meshes of their own, and each method has one cutoff for them and the slab. Atoms count as bonded within 1.22 times the sum of their covalent radii plus 0.1 Å, and hollows of different stacking aren't told apart. Wavenumbers are with the slab held still, so by the reduced mass the stretch of a bond to one of its atoms is too low, by up to about half where that atom is much the lighter.", "search": "The learned potential PET-MAD relaxed 112 starts, which were made by docking it at random sites. It then tried 64 changes to the lowest. Another learned potential relaxed 144 more starts. DFT relaxed 5 of the proposed structures.", "known_errors": ["Against 9 binding energies of H, O and small molecules on Ru, Rh and Ir, derived from measurements, the mean absolute error was 0.33 eV (29% of the mean size) in rev-vdW-DF2, 0.49 (43%) in r²SCAN+rVV10, 0.33 (29%) in optB88-vdW and 0.29 (25%) in RPBE. In rev-vdW-DF2, all of them were too strong. RPBE's error is mostly that of NH₃ and two alkanes, which it binds too weakly or not at all. In rev-vdW-DF2, 7 differences between them of over 0.2 eV (0.61 on average) were 25% off, and 100% had the right sign. So rev-vdW-DF2 missed our pass mark (0.2 eV and 25%, with differences under 50% off and 85% right in sign). Trends between faces are barely tested. No measured case had a halogen, a precursor or a large ligand, or was on Mo or a compound.", "A random 75 early fragments were searched again, about three times as hard and from another seed. In rev-vdW-DF2 that found a state over 0.1 eV lower (3% of a mean formation energy) in 6 of them, by at most 0.8 eV. The larger ones among them had had about 50 to 65 starts on PET-MAD, where later ones have 112."], "adsorption_energy_eV": {"reaction": "CH3CCH(g) → CH3CCH*", "rev-vdW-DF2": -1.94, "r²SCAN+rVV10": -1.94, "optB88-vdW": -2.07, "RPBE": -1.35, "range": "0.72 eV, 39% of their mean size (0.13 eV without RPBE)", "signs": "agree"}, "formation_energy_eV": {"reaction": "3 CH4(g) → CH3CCH* + 4 H2(g)", "rev-vdW-DF2": 2.89, "r²SCAN+rVV10": 3.37, "optB88-vdW": 2.7, "RPBE": 3.62, "range": "0.92 eV, 29% of their mean size (0.67 eV without RPBE)", "signs": "agree"}, "desorption": {"about": "Whole, by detailed balance with an ideal gas, assuming that every collision sticks with no barrier, on 15 sites a nm². It may react sooner. The adsorbate's atoms vibrate harmonically on a rigid slab, with imaginary modes and those under 50 cm⁻¹ raised to that, which understates the entropy of what is loosely bound.", "°C": [200, 300, 400], "rev-vdW-DF2_zero_point_change_on_adsorbing_eV": 0.05, "free_energy_of_adsorption_at_10_Pa_eV": {"rev-vdW-DF2": [-0.67, -0.41, -0.15], "r²SCAN+rVV10": [-0.66, -0.4, -0.15], "optB88-vdW": [-0.79, -0.53, -0.28], "RPBE": [-0.07, 0.19, 0.44]}, "log10_rate_constant_per_s": {"rev-vdW-DF2": [-3.0, 0.5, 2.9], "r²SCAN+rVV10": [-3.0, 0.5, 2.9], "optB88-vdW": [-4.3, -0.6, 1.9], "RPBE": [3.3, 5.7, 7.3], "range": [7.6, 6.3, 5.4], "range_without_RPBE": [1.3, 1.1, 1.0]}}, "in_rev-vdW-DF2": {"bonded": "C to 1 Al (×2)", "bonds_to_the_slab_Å": {"C1–Al(s)": [1.99], "C3–Al(s)": [2.01]}, "own_bonds_Å": {"C1–H2": 1.11, "C1–C3": 1.35, "C3–C4": 1.51, "C4–H5": 1.1, "C4–H6": 1.1, "C4–H7": 1.1}, "bader_charge_e": -1.38, "bader_charges_e": {"C1": -0.72, "H2": -0.01, "C3": -0.66, "C4": 0.02, "H5": -0.0, "H6": -0.0, "H7": -0.01}, "work_function_eV": {"clean": 4.09, "with_it": 4.25}, "largest_move_of_a_slab_atom_Å": 0.55, "wavenumbers_cm-1": "59 141 175 195 248 345 379 612 758 935 998 1029 1158 1340 1414 1416 1479 2898 2898 2947 2971", "poses_and_their_eV_above_it_on_the_structures_mesh": [["C to 1 Al (×2)", 0.0], ["C to 2 Al (×2)", 0.09], ["C to 1 Al and 1 Cu (×2)", 0.14], ["C to 1 Al and 1 Cu (×2)", 0.18], ["C to 2 Al; C to 1 Al and 1 Cu", 0.32]], "structure_Å": "C1 0.00 0.00 1.98; H2 0.51 0.20 2.95; C3 -1.27 -0.48 2.03; C4 -1.99 -0.75 3.33; H5 -2.92 -0.16 3.39; H6 -1.37 -0.51 4.21; H7 -2.30 -1.81 3.39; Al(s) 0.91 0.45 0.28; Al(s) -2.18 -0.95 0.30"}, "run_times": ["a search for a fragment's poses with the learned potential PET-MAD (122 atoms): 707 s on 16 vCPUs (AMD EPYC).", "relaxations with a learned potential, and not DFT (122 atoms): 12 s on one shared H100.", "rev-vdW-DF2 relaxation of a slab, 6 runs (115 to 122 atoms): 94 to 136 s each on 16 vCPUs (AMD EPYC, Intel Xeon).", "rev-vdW-DF2 single point on a slab, with a search for lower electronic states, 4 runs (115 to 122 atoms): 61 to 1,102 s each on 16 vCPUs (Intel Xeon).", "r²SCAN+rVV10 single point on a slab, with a search for lower electronic states, 2 runs (115 to 122 atoms): 171 to 438 s each on 16 vCPUs (AMD EPYC, Intel Xeon).", "optB88-vdW single point on a slab, with a search for lower electronic states, 2 runs (115 to 122 atoms): 67 to 266 s each on 16 vCPUs (AMD EPYC, Intel Xeon).", "RPBE single point on a slab, with a search for lower electronic states, 2 runs (115 to 122 atoms): 43 to 56 s each on 16 vCPUs (AMD EPYC).", "rev-vdW-DF2 force constants of an adsorbate by finite differences in the DFT code, 2 runs (122 atoms): 478 to 551 s each on 16 vCPUs (AMD EPYC)."]}